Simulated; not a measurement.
{"material": "amorphous Sb₃₃Ge₃₁S₃₆", "nominal_atomic_percent": {"Ge": 31.0, "S": 36.0, "Sb": 33.0}, "how_its_cells_were_made": "A learned potential (a NEP) cooled 6 melts of about 100 atoms (starting temperature 1200 K) at 0.7 K/ps, under 0.3 GPa, and another, PET-MAD, annealed them. VASP, in r²SCAN+rVV10 without spin, then relaxed each glass's atoms and volume at 0 K. The melts were cooled under a load, which was chosen to bring six trial glasses near their measured densities. So fast a quench leaves more disorder than a real glass has, and the composition may really crystallise or unmix.", "cell": "Number 4 of 6. One cell's values scatter about the glass's.", "atoms_in_the_cell": {"Ge": 32, "S": 37, "Sb": 34}, "structure": {"method": "A learned potential's quench, last relaxed in r²SCAN+rVV10 by our DFT code.", "cubic_cell_side_angstrom": 13.932, "positions_angstrom": {"Ge": [[11.14, 1.31, 3.98], [11.23, 4.57, 1.34], [6.22, 9.69, 10.61], [3.5, 6.16, 11.31], [5.59, 9.14, 4.89], [3.24, 5.8, 4.84], [13.57, 2.46, 7.05], [3.75, 8.01, 3.68], [11.0, 12.77, 10.16], [7.07, 3.1, 4.84], [1.91, 1.59, 13.69], [7.71, 4.06, 13.53], [8.08, 11.07, 11.68], [0.93, 13.76, 4.57], [9.14, 13.35, 7.18], [7.27, 13.11, 8.87], [3.47, 12.11, 0.81], [12.89, 13.6, 1.67], [6.86, 7.75, 6.4], [6.54, 10.78, 8.38], [9.85, 5.3, 13.25], [0.19, 7.96, 5.28], [4.4, 9.91, 12.35], [8.08, 13.77, 4.03], [4.06, 0.21, 7.5], [6.27, 10.53, 1.65], [0.73, 3.19, 3.62], [0.75, 6.22, 8.66], [1.16, 5.89, 6.25], [12.49, 7.44, 8.83], [12.38, 2.25, 0.88], [12.68, 7.63, 3.28]], "S": [[9.79, 4.47, 3.08], [7.6, 13.21, 11.06], [2.37, 4.74, 3.07], [2.29, 1.76, 4.85], [10.08, 10.64, 10.71], [3.11, 13.28, 9.56], [9.38, 1.19, 5.67], [13.43, 11.97, 10.18], [7.78, 5.98, 5.32], [0.58, 3.16, 0.58], [9.46, 0.84, 13.05], [10.89, 13.05, 2.91], [4.89, 12.17, 2.55], [3.83, 2.66, 13.54], [6.0, 1.05, 8.62], [7.31, 9.74, 3.51], [6.93, 3.37, 11.41], [0.89, 0.92, 11.85], [1.16, 12.63, 6.76], [8.24, 12.04, 5.61], [12.86, 0.75, 5.51], [13.51, 4.36, 5.55], [8.18, 3.93, 8.12], [10.54, 6.33, 8.54], [10.87, 7.39, 4.67], [6.67, 7.13, 1.38], [1.98, 13.78, 1.21], [11.51, 2.64, 8.14], [13.04, 5.76, 2.04], [6.55, 0.6, 0.75], [5.52, 6.65, 12.13], [2.27, 10.28, 1.03], [6.0, 0.89, 4.7], [4.42, 12.23, 12.75], [11.06, 12.41, 7.78], [12.27, 12.46, 13.59], [6.2, 3.64, 2.69]], "Sb": [[2.77, 2.74, 7.28], [4.98, 1.52, 2.43], [5.02, 11.37, 6.28], [8.58, 9.08, 7.95], [1.89, 9.79, 4.46], [9.84, 9.09, 1.01], [5.46, 5.31, 0.37], [3.48, 3.78, 10.04], [8.48, 11.57, 0.38], [0.52, 12.35, 12.47], [5.26, 6.44, 8.09], [2.79, 7.89, 9.34], [0.86, 13.87, 8.92], [10.95, 4.13, 11.13], [1.95, 6.91, 13.37], [8.52, 1.99, 1.1], [12.61, 11.35, 3.8], [1.81, 9.29, 11.72], [12.92, 9.47, 7.15], [2.48, 10.45, 7.21], [7.43, 7.31, 10.03], [11.69, 1.62, 12.33], [10.6, 9.77, 5.51], [12.64, 9.63, 1.46], [4.97, 4.24, 6.23], [12.51, 8.21, 11.42], [8.86, 2.45, 10.0], [4.4, 8.67, 0.95], [4.94, 1.61, 11.39], [13.5, 5.66, 12.38], [0.55, 4.03, 10.16], [10.28, 4.42, 6.94], [8.79, 6.79, 3.15], [9.78, 7.81, 12.35]]}}, "density": {"method": "The volume that VASP's r²SCAN+rVV10 gave after the learned potential's quench.", "known_error": "It was about 4% under the measured density in 32 chalcogenide glasses and films.", "g_per_cm3": 4.7}, "thermal_conductivity": {"method": "Calculated by the harmonic theory of Allen and Feldman, in r²SCAN+rVV10 without spin, by our plane-wave PAW DFT code. That relaxed the cell's atoms again at its volume, to 0.003 eV/Å, and found its force constants by perturbation theory, at 300 eV and Γ. They were interpolated to 4×4×4 wavevectors, with the long-ranged forces of the Born charges. A mode's diffusivity sums its couplings to the others by the heat flux, and we gave that sum's delta function a Gaussian's standard deviation of 0.46 meV, which is four spacings of the lower half of the modes. The modes have Bose–Einstein statistics, and the structure is frozen at every temperature. Anharmonicity, the long free paths of sound waves, any electrons' heat and a film's interfaces are left out.", "known_error": "It usually reads low, and it failed its check on changes. For about 35 chalcogenide glasses and films at room temperature, it gave a median of about 0.75 of the measured value, and 0.6 to 1.15 for eight in ten. Most bulk selenides read about 0.7, as did Ge₂Sb₂Te₅, the best-measured film, while one laboratory's films and two Te-rich glasses mostly read high. It followed the changes among bulk Ge–Ga–Se glasses, but among like tellurides it did worse than assuming none. Other temperatures are unchecked, and many such glasses soften or crystallise below 600 K.", "at_300_k_w_per_m_k": 0.199, "along_x_y_and_z_at_300_k_w_per_m_k": [0.207, 0.181, 0.209], "by_temperature_w_per_m_k": {"100 K": 0.173, "150 K": 0.187, "200 K": 0.194, "250 K": 0.197, "300 K": 0.199, "400 K": 0.201, "500 K": 0.202, "600 K": 0.203}}, "dielectric_response": {"method": "Perturbation theory in r²SCAN+rVV10 by our DFT code, on one shifted k-point, with the ions' part from the harmonic modes at Γ. One soft mode can dominate that part in a cell.", "known_error": "These weren't checked against measurements, and defect levels in a quenched cell's gap can inflate them. In 99 chalcogenide cells the electronic constant was a median 6% above that of a method in VASP, and the static one 9%. In this cell, the program warned that the k-points may be too few for this response.", "electronic_dielectric_constant": 16.6, "static_dielectric_constant": 28.4, "mean_born_charges_e": {"Ge": 1.59, "S": -2.53, "Sb": 1.26}}, "run_times": ["r²SCAN+rVV10 relaxation, perturbation theory with a field and Allen–Feldman sums in our DFT code (103 atoms): 742 s on 16 vCPUs (AMD EPYC)."]}